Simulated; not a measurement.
{"formula": "La4AsS3", "space_group": "Pm-3m", "property": "optical response and colour of a metal", "method": {"name": "r²SCAN+rVV10", "program": "dft", "known_error": "In our tests on 21 metals, its reflectance near 633 nm missed the measured one by 4 percentage points in the median, but by 19 to 28 in copper, TiN and AuAl₂, and in an earlier test by 38 in VN."}, "notes": ["The spectrum is that of independent particles, without local fields or spin–orbit coupling. The free electrons' damping isn't calculated, but taken as 0.1 eV. The transitions between bands are smeared by 0.1 eV, and their lifetimes, which would smooth peaks and dips, are left out.", "A reflectance is a flat surface's at normal incidence, and the colour is that of its mirror reflection in daylight. They and ε are means over polarisations. The film is free-standing and has that mean ε, and the sunlight is AM1.5G. The sphere is far smaller than the wavelength, and a value for a range is a mean over photon energy. The dip is the lowest clear local minimum from 390 to 750 nm, and its place is only rough.", "r²SCAN+rVV10 misplaces the f levels of La, so the transitions from or to them are unreliable.", "The lowest plasmon is taken as the first energy at which ε₁ rises through zero with an ε₂ under 2, or under 5 if that zero is sharp. The strongest peak of energy loss can lie far higher."], "values": {"unscreened_plasma_energy_of_free_electrons_eV": 4.75, "lowest_plasmon_eV": 1.88, "interband_onset_eV": null, "width_of_clear_window_above_plasmon_eV": 0.0, "reflectance_percent": {"450 nm": 20, "550 nm": 15, "633 nm": 12, "650 nm": 16}, "permittivity_at_633_nm": {"ε1": 0.81, "ε2": 1.9}, "dip_in_reflectance": {"wavelength_nm": 610, "reflectance_percent": 11}, "interband_ε2": {"0.5 eV": 11, "0.75 eV": 2.4, "1 eV": 1.6, "1.25 eV": 1.3, "1.5 eV": 1.1, "2 eV": 1.7, "3 eV": 3.2, "5 eV": 5.0}, "colour_CIELAB": {"L*": 45, "a*": -3, "b*": -11, "C*": 12}, "sunlight_absorbed_by_an_opaque_piece_percent": 49, "daylight_through_a_10_nm_film_percent": 74, "absorption_of_a_small_sphere_in_water_um2_per_um3": {"400 to 700 nm": 18, "700 to 1350 nm": 29}, "mean_interband_ε2_from_800_to_2500_nm": 2.4}, "structure": {"cell": {"a": 5.95}, "sites": [["La", "1a", 0, 0, 0], ["La", "3c", 0, 0.5, 0.5], ["As", "1b", 0.5, 0.5, 0.5], ["S", "3d", 0.5, 0, 0]], "relaxed_in": "r²SCAN+rVV10", "starting_structure": "a calculated one from the Alexandria database"}, "ground_state": {"method": "r²SCAN+rVV10", "program": "dft", "energy_above_hull_meV_per_atom": 2, "magnetic_order": "none"}, "notes_on_the_results": {"notes": ["With the transitions between bands, the lowest plasmon lies at 1.88 eV, where the mean ε₁ rises through zero and ε₂, with the free electrons' part, is 1.9.", "Up to 8 eV, the mean ε₂ of the transitions between bands has local peaks of 4.3 at 2.6 eV and 9.1 at 6.4 eV. It is already over 1 at 0.3 eV, the lowest energy that is looked at, so no onset is given. It is over 1 at the plasmon, so no clear window, in which it would stay under 1, opens there.", "Between 0.5 and 5 eV, a small sphere of it in water absorbs with its most prominent peak at 1.57 eV, where its cross-section for each volume is 93 μm² per μm³ and ε is −3.5 + 1.8i. The sphere's plasmon needs ε₁ near −3.5 and a small ε₂."]}, "run_times": {"this_property": ["r²SCAN+rVV10 single point with independent-particle optics (8 atoms, 250 k-points, 148 bands, k·p interpolation between the k-points): 55 s on 4 vCPUs (AMD EPYC)."]}}